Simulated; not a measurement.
{"formula": "ThCo2Sn2", "space_group": "P4/nmm", "property": "surface energy and work function", "of": {"face": "(0 0 1)", "termination": "half a plane of Sn, with Co at 1.34 Å beneath it as cut"}, "method": {"name": "r²SCAN on a slab", "program": "dft", "known_error": "In our r²SCAN tests on four faces of Fe and Ni, work functions were 0.25 to 1.0 eV too low, and Fe's mean surface energy matched measurement; other magnets' are untested."}, "notes": ["The slab was started in the crystal's magnetic order, and no other was tried at the face.", "The surface stress is rough: in our test on one face of a metal, it went from 0.8 to 1.9 N/m with the mesh and the thickness.", "The moments are sizes, for each element's outermost atoms, however deep those lie. Each is within a sphere whose radius is about 0.4 of its atom's shortest bond, so a change in that bond at the face changes the value by that alone.", "The cut leaves half of one plane on each side, and a face that ends in a whole plane can have very different values.", "The slab is bare and stoichiometric. A learned potential (PET-OMat) chose its cut and starting positions, from which r²SCAN relaxed it. A reconstruction may have been missed, and no other thickness was tried.", "The values leave out spin–orbit coupling.", "The remaining notes are on the crystal's structure and ground state.", "r²SCAN puts the magnetic metals Cr, Fe and Co too low in energy beside many of their compounds, so one that has been made can seem unstable, most of all where that element is among its competing phases.", "r²SCAN can give a metal moments that are too large, or that the real one lacks, and can choose the wrong order."], "caution": "Some of these results are doubtful; see the notes after them.", "values": {"surface_energy_J_per_m2": 1.2, "work_function_eV": 4.35, "tensile_surface_stress_averaged_over_directions_N_per_m": -4.7, "outer_atoms_move_out_from_slab_middle_A": {"Sn": -0.83}, "moment_within_spheres_of_topmost_atoms_μB": {"Co": 0.2}, "their_moment_within_spheres_in_the_crystal_μB": {"Co": 1.17}}, "structure": {"origin_choice": 2, "cell": {"a": 4.42, "c": 10.199}, "sites": [["Th", "2c", 0.25, 0.25, 0.237], ["Co", "2a", 0.75, 0.25, 0], ["Co", "2c", 0.25, 0.25, 0.6311], ["Sn", "2b", 0.75, 0.25, 0.5], ["Sn", "2c", 0.25, 0.25, 0.8744]], "relaxed_in": "r²SCAN", "starting_structure": "a calculated one from the Materials Project", "slab": {"atoms": 40, "thickness_A": 20.4, "surface_cell": {"a": 6.24, "b": 6.26, "gamma": 90.0}}}, "ground_state": {"method": "r²SCAN", "program": "dft", "energy_above_hull_meV_per_atom": 89, "magnetic_order": "antiferromagnetic"}, "notes_on_the_results": {"notes": ["Relaxing forms new Th–Co bonds of 2.37 Å.", "It moves Sn atoms by up to 2.4 Å, so the values are of a face that has rearranged, and may no longer end as it was cut.", "The cut breaks 20.5 Co–Sn (2.57 to 2.60 Å), 20.5 Sn–Sn (3.09 to 3.17 Å) and 20.5 Th–Sn (3.45 to 3.50 Å) bonds per nm², for the two new faces together.", "Another cut of this face gives 1.32 J/m², as the mean of its two sides.", "The remaining notes are on the crystal's structure and ground state.", "Learned potentials relaxed some other structures of this formula and put them higher, and DFT didn't calculate them, so one may still be lower.", "In its magnetic order, a distortion strains the crystal by up to 0.6% and shifts atoms by up to 0.05 Å, which is averaged out in the structure that is given."]}, "run_times": {"this_property": ["The learned potential PET-OMat, first guess at the structure, which DFT may not use (20 atoms): 12 s on 4 vCPUs (Intel Xeon).", "The learned potential PET-OMat, screening and relaxations of candidate slabs, 3 runs (at most 96 atoms): from 55 s (1 face) to 7.4 min (8 faces) on 16 vCPUs, summing to 9.4 min.", "r²SCAN relaxation in a fixed cell (60 atoms, 20 k-points, spin-polarised, cell with vacuum, 8 steps): 19 s on one H100 GPU.", "r²SCAN relaxation in a fixed cell, 4 runs (spin-polarised, cell with vacuum): from 4.0 min (40 atoms, 36 k-points, 6 steps) to 8.9 min (60 atoms, 20 k-points, 9 steps) on 16 vCPUs, summing to 22 min.", "r²SCAN single point, 4 runs (spin-polarised): from 7 s (20 atoms, 567 k-points) to 29 s (60 atoms, 42 k-points, cell with vacuum) on one H100 GPU, summing to 57 s.", "r²SCAN single point, 4 runs (spin-polarised): from 3.9 min (40 atoms, 81 k-points, cell with vacuum) to 8.4 min (60 atoms, 35 k-points, cell with vacuum) on 16 vCPUs, summing to 27 min.", "Together these used 16 vCPU-hours and 76 s of an H100.", "These runs were for 5 cuts of its faces together."]}}